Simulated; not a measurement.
{"formula": "Ca2EuSbBr3", "space_group": "P4/mmm", "property": "Mössbauer parameters", "of": {"nucleus": "151Eu"}, "method": {"name": "r²SCAN+rVV10", "program": "dft", "known_error": "In our tests its isomer shifts missed 26 measured ones by 1.3 mm/s on average, of a range of 14."}, "notes": ["The parameters are for atoms at rest. Velocities are for the γ ray of 21.54 keV. The coupling is eQVzz, for the ground level's tabulated quadrupole moment Q of +903 mb (Stone, IAEA, INDC(NDS)-0833, 2021).", "The isomer shift is against EuF₃, from the density at the nucleus by a straight line that is fitted to the measured shifts of 26 sites. It spreads the shifts of Eu(II) about half as widely again as they are measured. For Eu(III) it has held only in oxides and a fluoride. Beside Cl and Br, r²SCAN left that ion partly divalent, and its shift 4 mm/s too low. We haven't compared this nucleus's calculated couplings with measured ones.", "Spin–orbit coupling is left out, which can move the gradients at and beside Eu and Sb. In our tests it moved some heavy elements' by next to nothing, and Bi's in Bi₂Se₃ by over half.", "The gradients are those of the magnetic state, whose order, uneven filling of the orbitals or slight distortion can give a site a gradient or an asymmetry that the structure's symmetry forbids.", "The remaining notes are on the crystal's structure and ground state.", "r²SCAN can make the volume of a compound of divalent Eu 5% too small.", "r²SCAN puts europium's filled 4f states too high, so the real gap may be much wider than r²SCAN's.", "The ground state's two gaps alone don't show whether spin–orbit coupling has inverted the bands.", "With spin–orbit coupling a gap in r²SCAN+rVV10 is usually too narrow, unless the bands are inverted, so it needn't be nearer the real one than the gap without.", "r²SCAN+rVV10 can choose the wrong magnetic order, or give one to a crystal that really has none."], "structure": {"cell": {"a": 6.101, "c": 6.229}, "sites": [["Ca", "2e", 0, 0.5, 0.5], ["Eu", "1a", 0, 0, 0], ["Sb", "1b", 0, 0, 0.5], ["Br", "1d", 0.5, 0.5, 0.5], ["Br", "2f", 0, 0.5, 0]], "relaxed_in": "r²SCAN+rVV10", "starting_structure": "a calculated one from the Open Quantum Materials Database"}, "values": {"sites": {"Eu": {"isomer_shift_mm_per_s": -12.2, "quadrupole_coupling_mm_per_s": -20.84, "Vzz_1e21_V_per_m2": -16.6, "asymmetry": 0, "Vzz_axis": "along c (towards a neighbouring Sb)"}}}, "ground_state": {"method": "r²SCAN+rVV10", "program": "dft", "energy_above_hull_meV_per_atom": 21, "magnetic_order": "antiferromagnetic"}, "notes_on_the_results": {"notes": ["No hyperfine field is given, since in our tests at Eu and Gd its contact part was 3 to 8 times the whole measured field."]}, "run_times": {"this_property": ["r²SCAN+rVV10 single point with electric field gradients (14 atoms, 100 k-points, spin-polarised): 21 s on 16 vCPUs (Intel Xeon)."]}}